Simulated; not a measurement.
{"formula": "BaLa2O4", "space_group": "Cmcm", "property": "Seebeck coefficient against doping and temperature", "of": {"carriers": "electrons"}, "method": {"name": "Boltzmann equation at a constant relaxation time, on r²SCAN's bands with spin–orbit coupling", "program": "The DFT code and BoltzTraP2 26.3.1", "known_error": "In our only tests with gaps over 1 eV in r²SCAN, on three oxides and TiCoSb, whose gaps reach 2.2 eV, it fell short of all 14 measured coefficients, typically by a third. Our checks add no k-points between the lines that a note describes, so a value can occasionally be off by several times what they show, above all where many bands cross near an edge, as in a supercell."}, "notes": ["Each mass is that of one parabolic band with as many electrons and the same conductivity or Seebeck coefficient.", "The values without an axis are for grains of all orientations side by side.", "While one sign of carrier conducts, the coefficient depends on how the relaxation time changes with energy, and not on its length. The second set of values has scattering in proportion to the density of states, which in doped crystals missed measurements by more, nearly always falling short, and sometimes had the wrong sign.", "The highest power factor is sought among the dopings of 10¹⁷ to 10²¹ per cm³ that give the coefficient the carriers' own sign, and leave the Fermi level within 0.5 eV of the gap.", "Doping only moves the Fermi level in the static crystal's bands, which is crude at 10²¹ per cm³. Phonon drag and polarons are left out, and whether the crystal can be so doped or so heated isn't calculated.", "The remaining notes are on the crystal's structure and ground state.", "The gap in r²SCAN is typically 20 to 30% too narrow, by our tests."], "caution": "The crystal's structure or ground state is in some doubt; see the notes after the results.", "values": {"net_doping_per_cm3": [1e+18, 1e+19, 1e+20, 1e+21], "seebeck_coefficient_microvolt_per_K": {"300 K": [-463, -268, -102, -25], "600 K": [-553, -356, -171, -49], "900 K": [-607, -409, -218, -71]}, "seebeck_coefficient_with_scattering_by_density_of_states_microvolt_per_K": {"300 K": [-418, -225, -72, -10], "600 K": [-506, -309, -130, -21], "900 K": [-556, -359, -171, -35]}, "seebeck_coefficient_by_axis_microvolt_per_K": {"a": {"300 K": [-464, -269, -103, -27], "600 K": [-555, -358, -173, -53], "900 K": [-610, -412, -222, -78]}, "b": {"300 K": [-462, -268, -102, -25], "600 K": [-553, -356, -171, -51], "900 K": [-607, -409, -218, -73]}, "c": {"300 K": [-461, -267, -100, null], "600 K": [-549, -352, -166, null], "900 K": [-599, -402, null, null]}}, "conductivity_over_relaxation_time_1e18_per_ohm_m_s": {"300 K": [0.037, 0.37, 3.6, 31], "600 K": [0.036, 0.36, 3.5, 31], "900 K": [0.035, 0.35, 3.4, 30]}, "conductivity_over_relaxation_time_by_axis_1e18_per_ohm_m_s": {"a": {"300 K": [0.049, 0.49, 4.8, 44], "600 K": [0.048, 0.48, 4.8, 44], "900 K": [0.048, 0.47, 4.7, 43]}, "b": {"300 K": [0.038, 0.38, 3.7, 32], "600 K": [0.037, 0.37, 3.6, 32], "900 K": [0.036, 0.36, 3.5, 31]}, "c": {"300 K": [0.023, 0.23, 2.3, null], "600 K": [0.022, 0.22, 2.2, null], "900 K": [0.021, 0.21, null, null]}}, "fermi_level_above_the_conduction_band_bottom_eV": {"300 K": [-0.07, -0.01, 0.09, 0.42], "600 K": [-0.2, -0.08, 0.07, 0.42], "900 K": [-0.35, -0.17, 0.03, 0.4]}, "conductivity_mass_in_electron_masses": {"300 K": [0.77, 0.77, 0.78, 0.9], "600 K": [0.79, 0.79, 0.8, 0.91], "900 K": [0.81, 0.81, 0.82, 0.94]}, "seebeck_mass_in_electron_masses": {"300 K": [0.79, 0.79, 0.79, 0.83], "600 K": [0.79, 0.8, 0.8, 0.82], "900 K": [0.8, 0.8, 0.81, 0.81]}, "highest_power_factor_over_relaxation_time_1e10_W_per_m_K2_s": {"300 K": 3.9, "600 K": 11, "900 K": 19}, "doping_at_that_power_factor_per_cm3": {"300 K": 6e+19, "600 K": 2e+20, "900 K": 3e+20}, "seebeck_coefficient_at_that_power_factor_microvolt_per_K": {"300 K": -130, "600 K": -132, "900 K": -138}, "gap_of_these_bands_eV": 3.06}, "structure": {"cell": {"a": 3.632, "b": 12.032, "c": 11.789}, "sites": [["Ba", "4c", 0, 0.1131, 0.25], ["La", "8f", 0, 0.3674, 0.0729], ["O", "4a", 0, 0, 0], ["O", "4c", 0, 0.4585, 0.25], ["O", "8f", 0, 0.2628, 0.6053]], "relaxed_in": "r²SCAN", "starting_structure": "a calculated one from the Alexandria database"}, "ground_state": {"method": "r²SCAN", "program": "dft", "energy_above_hull_meV_per_atom": 40, "magnetic_order": "none"}, "notes_on_the_results": {"notes": ["The bands have a gap of 3.06 eV, against a gap of 3.06 eV without spin–orbit coupling. r²SCAN puts empty f bands too low and filled ones too high, so these results would be unreliable if the narrow f bands of La lay near a band edge, which this calculation doesn't tell.", "Within 0.3 eV of their bottom, the conduction bands have minima at the zone-boundary point k = (0, 1, 0) (one valley). Here k is in the reciprocal axes of the conventional cell. Valleys with a barrier of under 15 meV between them count as one. Where two bands cross, the interpolation can make the crossing look like a valley.", "The sums count the calculated bands' states within 1.2 eV of the band edges, with BoltzTraP2's limit on the Fermi function's argument (fd._FD_XMAX) set to 60. For the second set, our script finds the mean squared velocity at each energy in bins of 0.005 meV, on up to eight randomly shifted k-meshes.", "BoltzTraP2 interpolated the bands from 487 k-points that symmetry leaves distinct, and misses further points near the edges by about 1 meV. The crystal's lattice planes lie up to 11.8 Å apart, so each k-point near a band edge was put on a line of 12 across the zone, at right angles to those planes. As a check, the sums were repeated with lines of half as many, and with a Fourier series that is smoother from one line to the next, each time with other random shifts. That changes the given tables of Seebeck coefficients and conductivities by 5% or less, with a coefficient's size taken as at least 86 μV/K and at most 500. Any that it changes by over 5%, or doesn't give, is null, as is an axis's coefficient wherever its conductivity is. So is any mass or power factor that rests on one, or itself changes by over 10%, or whose best doping isn't settled.", "The remaining notes are on the crystal's structure and ground state.", "The crystal lies 40 meV per atom above another structure of this formula, one from the Materials Project in space group Pnma."]}, "run_times": {"this_property": ["r²SCAN+SOC single point with band energies, 3 runs (14 atoms, 48 k-points): from 16 s (bands at 9 k-points) to 67 s (bands at 187 k-points) on 16 vCPUs (AMD EPYC), summing to 1.7 min.", "r²SCAN+SOC single point with band energies, 2 runs (14 atoms, 48 k-points): 2.3 min (bands at 147 k-points) and 3.5 min (bands at 146 k-points) on 16 vCPUs (Intel Xeon).", "BoltzTraP2, band interpolation and Boltzmann transport, 3 runs (14 atoms, 17 bands): from 23 s to 27 s (both of those: 487 irreducible k-points) on 4 vCPUs (AMD EPYC), summing to 74 s.", "BoltzTraP2, band interpolation and search for valleys (14 atoms, 17 bands, 200 irreducible k-points): 3 s on 4 vCPUs (Intel Xeon).", "Together these used 2.1 vCPU-hours."]}}